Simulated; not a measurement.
{"conductor": "Mo (bcc)", "boundary": "Σ5 (310)[001] symmetric tilt boundary", "disorientation_deg": 36.9, "guest": "Si", "series": ["The resistance that guests add to the Σ5 (310)[001] symmetric tilt boundary of Mo (bcc)", "The resistance that Si adds to conductors' grain boundaries"], "method": "Landauer transmission at zero bias between two semi-infinite perfect crystals, from plane-wave PAW DFT in our DFT code, in r²SCAN, PBEsol and LAK (the meta-GGA of Lebeda, Aschebrock and Kümmel), all on one structure. The junction's potential comes from a slab of 49 atoms, with about 15 Å or more of each crystal, k-points that span 38 Å or more, a Gaussian smearing of 0.1 eV and no search for lower electronic states. The program then solved that slab again with Fermi–Dirac occupations at 300 K, on k-points that it chose for an error of 1% in the resistance (612 inequivalent ones in r²SCAN, where the table of runs counts the first run's). Each crystal's potential comes from a bulk run of its own. The plane waves fade out smoothly around 450 eV in r²SCAN, 300 eV in PBEsol and 570 eV in LAK. The conductance per area, G, is averaged over the electrons' energies at 300 K, with the atoms at rest, and is summed over 1,824 inequivalent k-points in r²SCAN, which the program refined. With G₁ and G₂ the perfect crystals' ballistic conductances, the specific resistance is 1/G − (1/G₁ + 1/G₂)/2, a formula that takes the arriving electrons' directions to be randomised. 1 fΩ m² is 10⁻¹⁵ Ω m². Those sizes and methods are of the cell with 6.37 guests per nm². The clean boundary has the same cutoffs, in its own repeat.", "structure_found_by": "The clean boundary is flat, ordered and at 0 K. 1,734 trials on interatomic potentials, ranked by the learned potential PET-MAD, proposed its forms. r²SCAN relaxed the best in a periodic bicrystal, whose boundaries are about 13 Å apart, and this is the lowest that ended soundly, or the simplest that ties with it. It was then set between two perfect crystals at r²SCAN's lattice, which were held at the offset of that bicrystal's grains, and r²SCAN relaxed the 19 Å between them again, in a slab with about 7 Å or more of each. At 1.27 guests per nm², a learned potential proposed the guest's sites, r²SCAN relaxed 6 of them, and the lowest sound one was taken. Each denser cell starts from that site in a smaller repeat, with no new search, so it needn't be the lowest form at its coverage, and whether it would form wasn't calculated. Every cell was relaxed as a bicrystal with guests at one of its two boundaries, whose grains could part and slide, and then between perfect crystals as the clean one was. The guests are an ordered array, and not a random one. The dilute guest had no moment over 0.1 μB, so no cell has spin.", "tests": "On 15 ordered grain boundaries in 11 conductors, 25 Å of each crystal in the slab changed the resistance by at most 0.5%. Relaxing a region about 10 Å thicker around each of those boundaries changed its resistance by at most 2%. As a second code, SIESTA with TBtrans repeated 200 of our smaller ordered boundaries in PBEsol, on the same structures and by the same formula. Of those, 95 had a guest, and 183 were drawn at random. It gave no result on 2 more. Our DFT code's whole resistance differed from SIESTA's by a median 1.3%, and by at most 20%. In seven null tests, in which the guest was the host's own atom in a shaken supercell, the resistance came within 1.5% of the clean boundary's, and our margin for a real change is twice that. Without the refined run, what the guests add in the main method moved by a median 0.2% of the clean boundary's resistance, and by at most 3%, in 51 cells of 19 cases. A null test at copper's coherent twin was then 3.6% off, so without that run the margin is 7% at a boundary that reflects under a tenth.", "lab_check": "We found no usable measurement of what a known amount of an impurity adds to a boundary's resistance. On elemental metals' clean boundaries this method missed its lab check, as in earlier studies, since real polycrystals resisted up to several times as much.", "the_dilute_site": {"about": "In r²SCAN, PBEsol and RPBE, on r²SCAN's structures, scaled to each method's lattice, at a fixed length and at 0 K. A negative energy favours the boundary over the guest's lowest site in the bulk. In 20 tests, twice the area moved such an energy by about 0.04 eV on average (3 to 6% of the mean size), and by 0.2 eV at most. The lab check above isn't of these energies.", "sort": "in place of Mo", "distance_from_the_boundary's_plane_A": 1.33, "segregation_energy_eV": {"r²SCAN": -0.58, "PBEsol": -0.48, "RPBE": -0.53}}, "by_coverage": [{"guests_per_nm2": 1.27, "guests'_spacing_along_their_rows_and_between_those_A": [9.3, 8.4], "results": {"r²SCAN": {"specific_resistance_fOhm_m2": 0.771, "conductance_per_fOhm_m2": 0.6305, "perfect_crystal's_ballistic_conductance_per_fOhm_m2": 1.23, "percent_of_channels_reflected": 48.6, "program's_estimate_of_the_k_sum's_error_in_the_conductance_percent": 0.8}, "PBEsol": {"specific_resistance_fOhm_m2": 0.736, "conductance_per_fOhm_m2": 0.6554, "perfect_crystal's_ballistic_conductance_per_fOhm_m2": 1.27, "percent_of_channels_reflected": 48.2, "program's_estimate_of_the_k_sum's_error_in_the_conductance_percent": 0.9}, "LAK": {"specific_resistance_fOhm_m2": 0.813, "conductance_per_fOhm_m2": 0.6029, "perfect_crystal's_ballistic_conductance_per_fOhm_m2": 1.18, "percent_of_channels_reflected": 49.0, "program's_estimate_of_the_k_sum's_error_in_the_conductance_percent": 0.7}}, "clean_boundary's_specific_resistance_fOhm_m2": {"r²SCAN": 0.666, "PBEsol": 0.636, "LAK": 0.703}, "added_resistance_fOhm_m2": {"r²SCAN": 0.104, "PBEsol": 0.1, "LAK": 0.11}, "added_as_percent_of_the_clean": {"r²SCAN": 16, "PBEsol": 16, "LAK": 16}, "agreement": "All 3 methods with a value have it raise the resistance, by 16%.", "in_r²SCAN": {"guest's_neighbours_within_1.25_times_its_shortest_bonds_A": {"Mo": [2.52, 2.58, 2.59, 2.61, 2.67, 2.71, 2.92, 2.94, 2.97, 2.98]}, "widening_over_the_clean_boundary_A": -0.04, "grains'_slide_from_the_start_A": 0.09, "largest_change_in_a_distance_under_3.5_A_from_the_start_A": 0.04, "guest's_Bader_charge_e": -0.57}}, {"guests_per_nm2": 3.19, "guests'_spacing_along_their_rows_and_between_those_A": [5.2, 6.0], "doubts": ["Some of these results are doubtful; see the notes after them."], "results": {"r²SCAN": {"specific_resistance_fOhm_m2": 0.993, "conductance_per_fOhm_m2": 0.5532, "perfect_crystal's_ballistic_conductance_per_fOhm_m2": 1.23, "percent_of_channels_reflected": 54.9, "program's_estimate_of_the_k_sum's_error_in_the_conductance_percent": 0.7}, "PBEsol": {"specific_resistance_fOhm_m2": 0.939, "conductance_per_fOhm_m2": 0.5784, "perfect_crystal's_ballistic_conductance_per_fOhm_m2": 1.27, "percent_of_channels_reflected": 54.3, "program's_estimate_of_the_k_sum's_error_in_the_conductance_percent": 0.7}, "LAK": {"specific_resistance_fOhm_m2": 1.06, "conductance_per_fOhm_m2": 0.5248, "perfect_crystal's_ballistic_conductance_per_fOhm_m2": 1.18, "percent_of_channels_reflected": 55.7, "program's_estimate_of_the_k_sum's_error_in_the_conductance_percent": 0.8}}, "clean_boundary's_specific_resistance_fOhm_m2": {"r²SCAN": 0.666, "PBEsol": 0.636, "LAK": 0.703}, "added_resistance_fOhm_m2": {"r²SCAN": 0.327, "PBEsol": 0.303, "LAK": 0.358}, "added_as_percent_of_the_clean": {"r²SCAN": 49, "PBEsol": 48, "LAK": 51}, "agreement": "All 3 methods with a value have it raise the resistance, by 48% to 51%.", "in_r²SCAN": {"guest's_neighbours_within_1.25_times_its_shortest_bonds_A": {"Mo": [2.49, 2.51, 2.56, 2.57, 2.64, 2.66, 2.79, 2.82, 2.84, 2.94]}, "widening_over_the_clean_boundary_A": -0.13, "grains'_slide_from_the_start_A": 0.5, "largest_change_in_a_distance_under_3.5_A_from_the_start_A": 0.26, "guest's_Bader_charge_e": -0.63}, "notes_on_the_results": {"doubts": ["From its start at the searched site the grains slid by 0.5 Å, and neighbours' distances changed by up to 0.3 Å. So the boundary has changed its form, and the added resistance includes that."]}}, {"guests_per_nm2": 6.37, "guests'_spacing_along_their_rows_and_between_those_A": [3.2, 5.0], "doubts": ["Some of these results are doubtful; see the notes after them."], "results": {"r²SCAN": {"specific_resistance_fOhm_m2": 1.21, "conductance_per_fOhm_m2": 0.4949, "perfect_crystal's_ballistic_conductance_per_fOhm_m2": 1.23, "percent_of_channels_reflected": 59.7, "program's_estimate_of_the_k_sum's_error_in_the_conductance_percent": 0.8}, "PBEsol": {"specific_resistance_fOhm_m2": 1.15, "conductance_per_fOhm_m2": 0.515, "perfect_crystal's_ballistic_conductance_per_fOhm_m2": 1.27, "percent_of_channels_reflected": 59.3, "program's_estimate_of_the_k_sum's_error_in_the_conductance_percent": 0.8}, "LAK": {"specific_resistance_fOhm_m2": 1.27, "conductance_per_fOhm_m2": 0.4723, "perfect_crystal's_ballistic_conductance_per_fOhm_m2": 1.18, "percent_of_channels_reflected": 60.1, "program's_estimate_of_the_k_sum's_error_in_the_conductance_percent": 0.8}}, "clean_boundary's_specific_resistance_fOhm_m2": {"r²SCAN": 0.666, "PBEsol": 0.636, "LAK": 0.703}, "added_resistance_fOhm_m2": {"r²SCAN": 0.54, "PBEsol": 0.515, "LAK": 0.57}, "added_as_percent_of_the_clean": {"r²SCAN": 81, "PBEsol": 81, "LAK": 81}, "agreement": "All 3 methods with a value have it raise the resistance, by 81%.", "in_r²SCAN": {"guest's_neighbours_within_1.25_times_its_shortest_bonds_A": {"Mo": [2.47, 2.47, 2.48, 2.48, 2.56, 2.56, 2.58, 2.63, 2.97]}, "widening_over_the_clean_boundary_A": -0.39, "grains'_slide_from_the_start_A": 1.26, "largest_change_in_a_distance_under_3.5_A_from_the_start_A": 1.29, "guest's_Bader_charge_e": -0.6}, "notes_on_the_results": {"doubts": ["From its start at the searched site the grains slid by 1.3 Å, and neighbours' distances changed by up to 1.3 Å. So the boundary has changed its form, and the added resistance includes that."]}}], "the_boundary": {"about": "In r²SCAN, for the clean boundary in the periodic bicrystal. A bond joins atoms within 3.8 Å. An atom is disturbed if its neighbours lie, as a root mean square, over a tenth of the shortest bond from their places in either grain.", "lattice_constants_A": [3.151, 3.151, 3.151], "energy_J_m2": 1.835, "excess_volume_A3_per_A2": 0.24, "repeat's_area_A2": 15.7, "the_boundary's_plane_is": "no mirror or glide plane", "disturbed_atoms_per_nm2": 31.9, "net_bonds_missing_per_nm2": 12.7, "shortest_distances_A": {"bicrystal": {"Mo–Mo": 2.53}, "bulk": {"Mo–Mo": 2.73}}}, "structure_at_6.37_guests_per_nm2": {"guest's_place_among_the_atoms_between_counted_from_0": 7, "repeat_in_the_plane_A": [[3.1508, 0.0, 0.0], [1.5754, 4.9818, 0.0]], "lower_crystal": {"fills_the_heights_below_A": 3.602, "vectors_A": [[3.1508, 0.0, 0.0], [-1.5754, 4.9818, 0.0], [-1.5754, 1.9927, 0.9964]], "atoms_A": [["Mo", 1.255, 3.513, 7.089]]}, "atoms_between_A": [["Mo", 1.255, 2.518, 4.101], ["Mo", 2.83, 4.512, 5.114], ["Mo", 2.83, 1.517, 6.09], ["Mo", 1.254, 3.504, 7.077], ["Mo", 1.254, 0.535, 8.099], ["Mo", 2.83, 2.468, 9.066], ["Mo", 4.405, 4.552, 9.996], ["Si", 2.829, 3.352, 11.487], ["Mo", 1.254, 1.342, 11.618], ["Mo", 4.404, 4.473, 13.031], ["Mo", 2.829, 2.404, 13.936], ["Mo", 1.253, 0.464, 14.928], ["Mo", 1.253, 3.437, 15.935], ["Mo", 2.828, 1.455, 16.923], ["Mo", 2.827, 4.449, 17.906], ["Mo", 1.252, 2.451, 18.913], ["Mo", 2.827, 0.452, 19.915], ["Mo", 2.826, 3.444, 20.906], ["Mo", 1.251, 1.452, 21.905]], "upper_crystal": {"fills_the_heights_above_A": 22.404, "vectors_A": [[-3.1508, 0.0, 0.0], [1.5754, -4.9818, 0.0], [1.5754, -1.9927, 0.9964]], "atoms_A": [["Mo", 1.25, 2.446, 18.917]]}}, "run_times": ["r²SCAN relaxation between two leads, in our DFT code, 2 runs (33 atoms): 31 to 62 s each on 16 vCPUs (AMD EPYC).", "r²SCAN relaxation of a bicrystal and its third vector, in our DFT code, 2 runs (130 atoms): 11 to 18 s each on one H200.", "r²SCAN relaxation between two leads, in our DFT code, 2 runs (66 to 165 atoms): 11 to 26 s each on one H200.", "r²SCAN transmission in our DFT code, 4 runs (49 to 245 atoms): 152 to 6,648 s each on one H200.", "PBEsol transmission in our DFT code, 4 runs (49 to 245 atoms): 115 to 950 s each on one H200.", "LAK transmission in our DFT code, 4 runs (49 to 245 atoms): 188 to 7,150 s each on one H200.", "r²SCAN relaxation of a bicrystal and its third vector, in our DFT code, 4 runs (26 to 52 atoms): 18 to 98 s each on 16 vCPUs (AMD EPYC)."]}